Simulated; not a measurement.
{"formula": "YZn6Ga6", "space_group": "Immm", "property": "electric field gradients and quadrupole couplings", "method": {"name": "r²SCAN", "program": "dft", "known_error": "In our tests on 74 crystals, 83 quadrupole couplings of various elements lay typically 10% from the measured ones, and within 25% four times in five, though small ones can be far off."}, "notes": ["The gradients are for atoms at rest. Vzz is the tensor's principal value of largest size. A coupling is the size of eQVzz/h, for the isotope's tabulated quadrupole moment Q (Stone, IAEA, INDC(NDS)-0833, 2021). A site's number counts its element's sites in the structure's order."], "caution": "Some of these results are doubtful; see the notes after them.", "values": {"sites": {"Y": {"Vzz_1e21_V_per_m2": 1.18, "asymmetry": 0.75}, "Zn1": {"Vzz_1e21_V_per_m2": 0.86, "asymmetry": 0.57, "isotope": "67Zn", "quadrupole_coupling_size_MHz": 2.53, "highest_NQR_line_MHz": 0.719}, "Zn2": {"Vzz_1e21_V_per_m2": 1.45, "asymmetry": 0.81, "isotope": "67Zn", "quadrupole_coupling_size_MHz": 4.26, "highest_NQR_line_MHz": 1.16}, "Ga1": {"Vzz_1e21_V_per_m2": -8.33, "asymmetry": 0.62, "Vzz_axis": "along b (towards a neighbouring Ga)", "isotope": "69Ga", "quadrupole_coupling_size_MHz": 34.4, "highest_NQR_line_MHz": 18.3}, "Ga2": {"Vzz_1e21_V_per_m2": 8.57, "asymmetry": 0.09, "Vzz_axis": "along a", "isotope": "69Ga", "quadrupole_coupling_size_MHz": 35.4, "highest_NQR_line_MHz": 17.7}, "Ga3": {"Vzz_1e21_V_per_m2": 5.35, "asymmetry": 0.39, "Vzz_axis": "along c", "isotope": "69Ga", "quadrupole_coupling_size_MHz": 22.1, "highest_NQR_line_MHz": 11.3}}}, "structure": {"cell": {"a": 5.615, "b": 8.673, "c": 8.883}, "sites": [["Y", "2a", 0, 0, 0], ["Zn", "4h", 0, 0.2643, 0.5], ["Zn", "8k", 0.25, 0.25, 0.25], ["Ga", "4g", 0, 0.3534, 0], ["Ga", "4i", 0, 0, 0.3484], ["Ga", "4j", 0.5, 0, 0.1811]], "relaxed_in": "r²SCAN", "starting_structure": "a calculated one from the Alexandria database"}, "ground_state": {"method": "r²SCAN", "program": "dft", "energy_above_hull_meV_per_atom": 91, "magnetic_order": "none"}, "notes_on_the_results": {"notes": ["By Löwdin's projections, Ga1's p orbital along the axis of Vzz holds 0.91 electrons, and the two across it 0.82 each on average; Ga2's p orbital along the axis of Vzz holds 0.64 electrons, and the two across it 0.97 each on average; Ga3's p orbital along the axis of Vzz holds 0.74 electrons, and the two across it 1.01 each on average. These counts move charge from anions to cations, so they compare only between sites with like neighbours, and to about 0.03 electron. In our tests such counts followed large changes of a gradient, but not always those of about 10%.", "At Y, Zn1 and Zn2, a coarser mesh of k-points may change the gradient by up to a quarter, or by 0.04 × 10²¹ V/m² where it is small.", "Where the asymmetry is near 1, Vzz's sign and axis say little."]}, "run_times": {"this_property": ["r²SCAN single point with electric field gradients, 2 runs (13 atoms): 12 s (384 k-points) and 20 s (1,008 k-points) on 16 vCPUs (Intel Xeon).", "r²SCAN single point (13 atoms, 500 k-points): 25 s on 16 vCPUs (Intel Xeon).", "Together these used 15 vCPU-minutes."]}}